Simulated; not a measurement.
{"material": "Hf0.5Zr0.5O2 with Al on 3.12% of the cation sites, Ga on 3.12% of the cation sites and compensating vacancies on 1.56% of the O sites, stress-free", "series": ["Hf0.5Zr0.5O2 with 1 X on cation sites, 1 Ga on cation sites and 1 anion vacancy, in a cell of 32 formula units, stress-free: the element X changes", "Hf0.5Zr0.5O2 with 1 Al on cation sites, 1 X on cation sites and 1 anion vacancy, in a cell of 32 formula units, stress-free: the element X changes", "Fluorite oxides with 1 Al on cation sites, 1 Ga on cation sites and 1 anion vacancy, in a cell of 32 formula units, stress-free: the host changes", "Hf0.5Zr0.5O2 with n Al on cation sites, n Ga on cation sites and n anion vacancies, in a cell of 32 formula units, stress-free: the number n changes"], "method": "Plane-wave PAW DFT in our DFT code, with static nuclei, in a neutral periodic cell of 32 formula units, Hf15Zr15AlGaO63. Structures were searched with the learned potential PET-MAD, which also proposed the steps, and relaxed on r²SCAN+rVV10's forces at the k-point (¼, ¼, ¼). Values in r²SCAN, PBEsol and LDA are each relaxed again in that functional, on its own lattice, and HSE06's are single points on the r²SCAN+rVV10 structures. Energies, gaps and charges are taken on four k-points that include Γ, after a search for lower electronic states, which also tries spin in the main method, and in the others if the gap is narrow. A gap is between the last filled and the first empty level there, a defect's included. The smooth cutoff is centred at 570 eV, or 510 eV in HSE06. The cell's edges are free and its angles held, but for the monoclinic phase's own. The polar phase's long axis is a, its polar and spacer layers alternate along b, and its polar axis is c. Space groups are those of the pure oxides. Each phase was tested for a plateau by relaxing its atoms further, towards 0.001 eV/Å, and then its cell if they moved, and any fall of over 0.5 meV per formula unit was kept. The cations are in one fixed quasi-random arrangement. Coordinations are Hoppe's effective ones, with their weighted bond lengths. PET-MAD tried each compensating vacancy or guest anion on each site in turn, separately in each stress-free phase. The search for the tetragonal phase leans against forms in which Hf and Zr lose their eighth bond, and of two searches for a sevenfold phase, one that keeps it whole is preferred to one that half collapses. Two cells' levels are lined up by the mean electrostatic potential at their O atoms. There is no vibrational, surface or interface energy.", "known_errors": ["The checks against measurements give mean differences, for r²SCAN+rVV10 unless another method is named. Our marks were set beforehand. A value's is in brackets, and changes between compositions or stresses have to be within 50% of their size, with 80% going the right way.", "The polar phase's lattice constants, against measured ones of HfO2 with Ce, Y or Zr and of ZrO2: 0.6% off on 16 values (mark 1%). This met our marks.", "The HSE06 gap, against a film of Hf0.5Zr0.5O2: 6% too high on 1 value (mark 10%). This met our marks.", "The tetragonal phase's energy over the monoclinic's at 0 K, against the heats of that change in hot HfO2 and ZrO2: 28% too high on 2 values (mark 30%); the change is 98% off. This missed our marks.", "Whether the dopants with which one lab found a high remanent polarisation (Y, La, Sr, Ba, Nd, Sm and Er) favour polar over monoclinic HfO2, at 6.25%, more than those with a low one (Al, Ga, In, Mg, Co and Ni): 42 of 42 pairs go the right way. This met our marks. The order within either group wasn't tested.", "Which way HfO2's phases move with more Y, Sr, Ba, Mg or Ce, against experiment: 5 of 6 go the right way. This met our marks. The wrong one is Mg's.", "Other dopants weren't checked, nor the effects of vacancies or strain.", "VASP's r²SCAN+rVV10 differs by 6% on 23 energies (of 36 meV per formula unit on average).", "In undoped crystals, on 33 energies (of 47 meV per formula unit on average), the differences from the RPA are 6% for r²SCAN+rVV10, 33% for r²SCAN, 13% for PBEsol, 35% for LDA and 50% for HSE06.", "A doped cell's stress-free phases are searched twice, the second time harder. So a lower form may remain.", "Another quasi-random arrangement of the dopants changed 84 energies between phases by 24% on average, and 28 meV per formula unit at most."], "doubts": ["Some of these results are doubtful; see the notes after them."], "energy_over_the_polar_phase_meV_per_formula_unit": {"monoclinic (P2₁/c)": {"r²SCAN+rVV10": -36.7, "r²SCAN": -53.2, "PBEsol": -54.2, "LDA": -41.2, "HSE06": -65.4, "methods_agree_on_the_sign": "yes"}, "antipolar orthorhombic (Pbca)": {"r²SCAN+rVV10": -4.5, "r²SCAN": 0.1, "PBEsol": -3.3, "LDA": -5.4, "HSE06": 3.8, "methods_agree_on_the_sign": "no"}, "tetragonal (P4₂/nmc)": {"r²SCAN+rVV10": 10.8, "r²SCAN": 12.0, "PBEsol": 10.3, "LDA": -0.1, "HSE06": 12.8, "methods_agree_on_the_sign": "too close to tell"}}, "lowest_of_these": {"r²SCAN+rVV10": "monoclinic", "r²SCAN": "monoclinic", "PBEsol": "monoclinic", "LDA": "monoclinic", "HSE06": "monoclinic"}, "r²SCAN+rVV10_over_the_polar_phase_in_two_other_quasi_random_arrangements_searched_once_meV_per_formula_unit": [{"monoclinic": -35.4, "antipolar": -25.4, "tetragonal": 18.2, "Pbcn": 54.3}, {"monoclinic": -44.8, "antipolar": -10.3, "tetragonal": 1.6}], "changes": {"from": "Hf0.5Zr0.5O2, stress-free", "the monoclinic (P2₁/c) phase's energy over the polar phase's, in meV per formula unit": {"r²SCAN+rVV10": 2.2, "r²SCAN": 2.5, "PBEsol": 2.2, "LDA": 3.0, "HSE06": 0.2, "methods_agree_on_the_sign": "too close to tell"}, "the antipolar orthorhombic (Pbca) phase's energy over the polar phase's, in meV per formula unit": {"r²SCAN+rVV10": 12.3, "r²SCAN": 13.1, "PBEsol": 10.7, "LDA": 10.5, "HSE06": 14.3, "methods_agree_on_the_sign": "yes"}, "the tetragonal (P4₂/nmc) phase's energy over the polar phase's, in meV per formula unit": {"r²SCAN+rVV10": -43.1, "r²SCAN": -44.4, "PBEsol": -40.2, "LDA": -39.3, "HSE06": -41.4, "methods_agree_on_the_sign": "yes"}, "the polar phase's gap, in eV": {"r²SCAN+rVV10": -0.55, "r²SCAN": -0.53, "PBEsol": -0.45, "LDA": -0.46, "HSE06": -0.57, "methods_agree_on_the_sign": "yes"}, "the polar phase's last filled and first empty levels, in eV": {"HSE06": [0.04, -0.53]}}, "phases": {"polar orthorhombic (Pca2₁)": {"search": "PET-MAD relaxed 91 starts, of which 91 kept this phase, and r²SCAN+rVV10 refined 17.", "r²SCAN+rVV10": {"a_b_c_A": [5.242, 5.023, 5.056], "volume_per_cation_site_A3": 33.28, "by_element": {"Al": {"coordination": 4.1, "bond_A": 1.854, "bader_charge_e": 2.59}, "Hf": {"coordination": 6.6, "bond_A": 2.127, "bader_charge_e": 2.73}, "Zr": {"coordination": 6.5, "bond_A": 2.135, "bader_charge_e": 2.69}, "Ga": {"coordination": 5.7, "bond_A": 2.005, "bader_charge_e": 2.02}, "O": {"coordination": 3.3, "bond_A": 2.117, "bader_charge_e": -1.36}}, "mean_anion_shifts_from_fluorite_A": {"tetragonal_along_a": 0.353, "polar_along_c": 0.243, "antipolar_along_c": 0.248}, "rms_shift_from_the_pure_phase_A": 0.14}, "r²SCAN": {"a_b_c_A": [5.263, 5.034, 5.07]}, "PBEsol": {"a_b_c_A": [5.233, 5.018, 5.05]}, "LDA": {"a_b_c_A": [5.182, 4.981, 5.008]}, "gap_eV": {"r²SCAN+rVV10": 4.03, "r²SCAN": 4.05, "PBEsol": 3.58, "LDA": 3.59, "HSE06": 5.15}, "lowest_sites_found": [{"what": "anion vacancy", "bonded_sites": ["Al", "Zr", "Zr"], "nearest_dopant_A": 2.1}]}, "monoclinic (P2₁/c)": {"search": "PET-MAD relaxed 91 starts, of which 91 kept this phase, and r²SCAN+rVV10 refined 12.", "r²SCAN+rVV10": {"a_b_c_A": [5.291, 5.111, 5.161], "angles_deg": [90.0, 90.0, 99.2], "volume_per_cation_site_A3": 34.44, "by_element": {"Al": {"coordination": 5.6, "bond_A": 1.952, "bader_charge_e": 2.6}, "Hf": {"coordination": 6.6, "bond_A": 2.123, "bader_charge_e": 2.72}, "Zr": {"coordination": 6.5, "bond_A": 2.129, "bader_charge_e": 2.68}, "Ga": {"coordination": 4.7, "bond_A": 1.965, "bader_charge_e": 1.97}, "O": {"coordination": 3.4, "bond_A": 2.117, "bader_charge_e": -1.36}}}, "r²SCAN": {"a_b_c_A": [5.319, 5.131, 5.163], "angles_deg": [90.0, 90.0, 99.3]}, "PBEsol": {"a_b_c_A": [5.287, 5.109, 5.157], "angles_deg": [90.0, 90.0, 99.5]}, "LDA": {"a_b_c_A": [5.232, 5.064, 5.123], "angles_deg": [90.0, 90.0, 99.4]}, "gap_eV": {"r²SCAN+rVV10": 4.19, "r²SCAN": 4.23, "PBEsol": 3.67, "LDA": 3.66, "HSE06": 5.32}, "last_filled_and_first_empty_levels'_shifts_from_the_polar_phase_eV": {"HSE06": [0.07, 0.23]}, "lowest_sites_found": [{"what": "anion vacancy", "bonded_sites": ["Ga", "Hf", "Zr"], "nearest_dopant_A": 2.1}]}, "antipolar orthorhombic (Pbca)": {"search": "PET-MAD relaxed 91 starts, of which 91 kept this phase, and r²SCAN+rVV10 refined 16.", "r²SCAN+rVV10": {"a_b_c_A": [5.215, 5.001, 5.061], "volume_per_cation_site_A3": 33.0, "by_element": {"Al": {"coordination": 4.9, "bond_A": 1.901, "bader_charge_e": 2.59}, "Hf": {"coordination": 6.8, "bond_A": 2.132, "bader_charge_e": 2.73}, "Zr": {"coordination": 6.6, "bond_A": 2.14, "bader_charge_e": 2.68}, "Ga": {"coordination": 5.0, "bond_A": 1.999, "bader_charge_e": 2.0}, "O": {"coordination": 3.4, "bond_A": 2.121, "bader_charge_e": -1.36}}}, "r²SCAN": {"a_b_c_A": [5.225, 5.015, 5.076]}, "PBEsol": {"a_b_c_A": [5.21, 4.995, 5.054]}, "LDA": {"a_b_c_A": [5.17, 4.956, 5.011]}, "gap_eV": {"r²SCAN+rVV10": 4.16, "r²SCAN": 4.21, "PBEsol": 3.65, "LDA": 3.63, "HSE06": 5.3}, "last_filled_and_first_empty_levels'_shifts_from_the_polar_phase_eV": {"HSE06": [0.02, 0.17]}, "lowest_sites_found": [{"what": "anion vacancy", "bonded_sites": ["Al", "Zr", "Zr"], "nearest_dopant_A": 2.1}]}, "tetragonal (P4₂/nmc)": {"search": "PET-MAD relaxed 99 starts, of which 99 kept this phase, and r²SCAN+rVV10 refined 18.", "r²SCAN+rVV10": {"a_b_c_A": [5.184, 5.054, 5.057], "volume_per_cation_site_A3": 33.12, "by_element": {"Al": {"coordination": 4.0, "bond_A": 1.818, "bader_charge_e": 2.59}, "Hf": {"coordination": 6.3, "bond_A": 2.118, "bader_charge_e": 2.73}, "Zr": {"coordination": 6.6, "bond_A": 2.146, "bader_charge_e": 2.7}, "Ga": {"coordination": 4.0, "bond_A": 1.897, "bader_charge_e": 1.98}, "O": {"coordination": 3.1, "bond_A": 2.111, "bader_charge_e": -1.36}}, "rms_shift_from_the_pure_phase_A": 0.2, "share_of_Hf_and_Zr_with_eight_bonds_of_those_that_vacancies_allow": 0.8}, "r²SCAN": {"a_b_c_A": [5.206, 5.065, 5.074]}, "PBEsol": {"a_b_c_A": [5.162, 5.056, 5.053]}, "LDA": {"a_b_c_A": [5.095, 5.005, 5.007]}, "gap_eV": {"r²SCAN+rVV10": 4.66, "r²SCAN": 4.63, "PBEsol": 4.06, "LDA": 4.13, "HSE06": 5.8}, "last_filled_and_first_empty_levels'_shifts_from_the_polar_phase_eV": {"HSE06": [-0.14, 0.51]}, "lowest_sites_found": [{"what": "anion vacancy", "bonded_sites": ["Ga", "Hf", "Hf", "Hf"], "nearest_dopant_A": 2.4}]}, "non-polar orthorhombic (Pbcn)": {"search": "PET-MAD relaxed 123 starts, of which 97 kept this phase, and r²SCAN+rVV10 refined 15.", "not_found": "In r²SCAN+rVV10 it relaxed to a structure nearer to the polar phase. It ended 0.14 Å rms from the pure polar phase, with 0 atoms over 0.7 Å from its sites, and 7% of the way to the antipolar phase. That end lies at +6.2 meV per formula unit from the polar phase."}}, "r²SCAN+rVV10_structure_of_the_polar_phase": {"cell_A": [[10.484, 0.0, 0.0], [0.0, 10.045, 0.0], [0.0, 0.0, 10.113]], "fractional_positions": {"Al": "0.9999 0.0027 0.0095", "Hf": "0.0153 0.0080 0.5002; 0.9835 0.2331 0.7577; 0.0128 0.5062 0.5026; 0.9944 0.7447 0.2478; 0.2658 0.2428 0.4991; 0.2622 0.7354 0.4897; 0.4856 0.2487 0.2515; 0.4817 0.2470 0.7511; 0.5239 0.5104 0.9960; 0.5148 0.5087 0.4957; 0.4895 0.7416 0.2498; 0.7300 0.0099 0.7485; 0.7642 0.2418 0.9982; 0.7675 0.2414 0.4993; 0.7714 0.7479 0.9990", "Zr": "0.9866 0.2387 0.2457; 0.0201 0.5075 0.0038; 0.9830 0.7470 0.7505; 0.2346 0.0096 0.2459; 0.2405 0.0117 0.7444; 0.2642 0.2523 0.0134; 0.2324 0.5088 0.7454; 0.2721 0.7265 0.0141; 0.5092 0.0104 0.9979; 0.5143 0.0088 0.4961; 0.4785 0.7421 0.7433; 0.7359 0.0096 0.2448; 0.7407 0.5076 0.2494; 0.7357 0.5105 0.7460; 0.7657 0.7429 0.4961", "Ga": "0.2239 0.4958 0.2676", "O": "0.1360 0.1460 0.1304; 0.1157 0.1423 0.3798; 0.1361 0.1479 0.6314; 0.0998 0.0900 0.8848; 0.0705 0.4047 0.1789; 0.1812 0.4089 0.4343; 0.0632 0.4074 0.6826; 0.1817 0.4067 0.9212; 0.1500 0.6280 0.1383; 0.1108 0.6415 0.3798; 0.1325 0.6443 0.6262; 0.1197 0.6577 0.8837; 0.0817 0.8967 0.1357; 0.1752 0.9014 0.4125; 0.0723 0.9077 0.6734; 0.3868 0.1142 0.1275; 0.3649 0.1060 0.3751; 0.3837 0.1078 0.6262; 0.3533 0.1201 0.8766; 0.3196 0.3541 0.1852; 0.4342 0.3380 0.4324; 0.3172 0.3432 0.6759; 0.4352 0.3456 0.9302; 0.4058 0.6220 0.1118; 0.3603 0.6005 0.3610; 0.3817 0.6071 0.6164; 0.3684 0.6053 0.8707; 0.3257 0.8467 0.1748; 0.4306 0.8374 0.4258; 0.3130 0.8426 0.6648; 0.3921 0.8642 0.9097; 0.6347 0.1461 0.1231; 0.6166 0.1465 0.3733; 0.6335 0.1464 0.6244; 0.6057 0.1435 0.8746; 0.5711 0.4116 0.1770; 0.6827 0.4097 0.4303; 0.5655 0.4131 0.6787; 0.6881 0.4111 0.9255; 0.6481 0.6440 0.1238; 0.6158 0.6425 0.3730; 0.6313 0.6461 0.6213; 0.6152 0.6509 0.8733; 0.5696 0.9076 0.1714; 0.6795 0.9089 0.4236; 0.5634 0.9109 0.6767; 0.6732 0.9073 0.9253; 0.8898 0.0988 0.1138; 0.8658 0.1056 0.3723; 0.8854 0.1049 0.6228; 0.8491 0.1171 0.8669; 0.8193 0.3380 0.1757; 0.9308 0.3416 0.4261; 0.8196 0.3399 0.6785; 0.9392 0.3367 0.9330; 0.8960 0.6123 0.1258; 0.8677 0.6083 0.3745; 0.8827 0.6082 0.6246; 0.8675 0.6111 0.8764; 0.8243 0.8428 0.1774; 0.9325 0.8457 0.4213; 0.8166 0.8444 0.6746; 0.9330 0.8590 0.9238"}}, "notes_on_the_results": {"doubts": ["Of the Hf and Zr that could have eight bonds in the tetragonal cell, fewer keep them in PBEsol (53%) than in r²SCAN+rVV10 (80%). So that cell has distorted there, and part of the difference between the functionals is one of structure."]}, "run_times": ["one phase's search with PET-MAD, and its r²SCAN+rVV10 relaxations in our DFT code, 20 runs (95 atoms): 487 to 3,241 s each on 8 vCPUs (AMD EPYC, Intel Xeon).", "tighter r²SCAN+rVV10 relaxations of the phases in our DFT code, 13 runs (95 atoms): 45 to 271 s each on 8 vCPUs (AMD EPYC, Intel Xeon).", "r²SCAN+rVV10 single points in our DFT code, with a search for lower electronic states and Bader charges (95 atoms): 2,284 s on 8 vCPUs (Intel Xeon).", "the phases, bands and saddle relaxed again in r²SCAN, in our DFT code, with steps from PET-MAD (95 atoms): 3,209 s on 8 vCPUs (Intel Xeon).", "tighter r²SCAN relaxations of the phases in our DFT code (95 atoms): 359 s on 8 vCPUs (Intel Xeon).", "r²SCAN single points in our DFT code, with a search for lower electronic states (95 atoms): 1,332 s on 8 vCPUs (Intel Xeon).", "the phases, bands and saddle relaxed again in PBEsol, in our DFT code, with steps from PET-MAD (95 atoms): 1,143 s on 8 vCPUs (Intel Xeon).", "tighter PBEsol relaxations of the phases in our DFT code (95 atoms): 231 s on 8 vCPUs (AMD EPYC).", "PBEsol single points in our DFT code, with a search for lower electronic states (95 atoms): 279 s on 8 vCPUs (Intel Xeon).", "the phases, bands and saddle relaxed again in LDA, in our DFT code, with steps from PET-MAD (95 atoms): 1,849 s on 8 vCPUs (Intel Xeon).", "tighter LDA relaxations of the phases in our DFT code (95 atoms): 200 s on 8 vCPUs (AMD EPYC).", "LDA single points in our DFT code, with a search for lower electronic states (95 atoms): 325 s on 8 vCPUs (Intel Xeon).", "HSE06 single points in our DFT code, with a search for lower electronic states (95 atoms): 3,400 s on 16 vCPUs (Intel Xeon).", "r²SCAN+rVV10 single points in our DFT code, with a search for lower electronic states, 2 runs (95 atoms): 191 to 1,811 s each on 8 vCPUs (Intel Xeon)."]}